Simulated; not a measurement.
{"series": "Displacing N off the threefold axes, bonded to 3 Si, in Si3N4 (β-Si₃N₄ structure)", "what_changes": "the kick's direction (indexed in hexagonal axes)", "about": "These values are gathered from the members' own records, and the series may have further members that aren't given here. A pair of members is compared in the methods that have both. The methods disagree on it if two put it in opposite orders, each by more than any stated margin, and it's otherwise too close to tell if one is within that margin. Signs are counted likewise. A percentage is null where the mean size is within the margin. Agreement between methods doesn't show that they're right.", "quantities": [{"quantity": "the threshold displacement energy for any lasting damage, in eV", "methods_and_checks": ["Molecular dynamics in r²SCAN, in VASP, from rest, in cells of about 140 to 200 atoms. The damage may be among any of the crystal's elements, and not only the struck one. In crystals of this sort these thresholds haven't been checked against measurements. In oxides, the same method's least thresholds for O came out 60% and 72% under two measured ones."], "members": [{"member": "about 3° off [0 0 0 1], 34° from pointing at a bonded neighbour", "note": "At 20.6 eV an atom ends 0.79 bonds from its own site, close to where that site would count as empty or not, so the threshold for a vacancy may rest on our choice of that limit. At 24.8 eV an atom ends 0.79 bonds from its own site, close to where that site would count as empty or not, so the threshold for a vacancy may rest on our choice of that limit.", "r²SCAN": 19.7}, {"member": "about 3° off [1 1 −2 0], 60° from pointing at a bonded neighbour", "r²SCAN": 23.7}, {"member": "about 3° off [1 0 −1 0], 74° from pointing at a bonded neighbour", "r²SCAN": 19.7}, {"member": "about 3° off [−1 0 1 0], 55° from pointing at a bonded neighbour", "r²SCAN": 16.4}, {"member": "about 3° off the line of one of its bonds, towards that neighbour, 3° from pointing at a bonded neighbour", "r²SCAN": 44.8}, {"member": "about 3° off the line of one of its bonds, away from that neighbour, 54° from pointing at a bonded neighbour", "r²SCAN": 19.7}, {"member": "random direction 1, along [−0.5 1 −0.5 −0.02], 62° from pointing at a bonded neighbour", "r²SCAN": 28.4}, {"member": "random direction 2, along [0.21 −0.78 0.57 1], 27° from pointing at a bonded neighbour", "r²SCAN": 23.7}, {"member": "random direction 3, along [0.1 −0.05 −0.05 1], 38° from pointing at a bonded neighbour", "r²SCAN": 19.7}, {"member": "random direction 4, along [−0.03 −0.1 0.13 1], 60° from pointing at a bonded neighbour", "r²SCAN": 53.8}, {"member": "random direction 5, along [−0.28 −0.4 0.68 1], 27° from pointing at a bonded neighbour", "r²SCAN": 26.0}, {"member": "random direction 6, along [−0.17 0.03 0.14 1], 56° from pointing at a bonded neighbour", "r²SCAN": 19.7}]}, {"quantity": "the threshold displacement energy for a vacancy and an interstitial, in eV", "methods_and_checks": ["Molecular dynamics in r²SCAN, in VASP, from rest, in cells of about 140 to 200 atoms. The damage may be among any of the crystal's elements, and not only the struck one. In crystals of this sort these thresholds haven't been checked against measurements. In oxides, the same method's least thresholds for O came out 60% and 72% under two measured ones."], "members": [{"member": "about 3° off [0 0 0 1], 34° from pointing at a bonded neighbour", "note": "At 20.6 eV an atom ends 0.79 bonds from its own site, close to where that site would count as empty or not, so the threshold for a vacancy may rest on our choice of that limit. At 24.8 eV an atom ends 0.79 bonds from its own site, close to where that site would count as empty or not, so the threshold for a vacancy may rest on our choice of that limit.", "r²SCAN": 28.4}, {"member": "about 3° off [1 1 −2 0], 60° from pointing at a bonded neighbour", "r²SCAN": 23.7}, {"member": "about 3° off [1 0 −1 0], 74° from pointing at a bonded neighbour", "r²SCAN": 19.7}, {"member": "about 3° off [−1 0 1 0], 55° from pointing at a bonded neighbour", "r²SCAN": 16.4}, {"member": "about 3° off the line of one of its bonds, towards that neighbour, 3° from pointing at a bonded neighbour", "r²SCAN": 44.8}, {"member": "about 3° off the line of one of its bonds, away from that neighbour, 54° from pointing at a bonded neighbour", "r²SCAN": 19.7}, {"member": "random direction 1, along [−0.5 1 −0.5 −0.02], 62° from pointing at a bonded neighbour", "r²SCAN": 28.4}, {"member": "random direction 2, along [0.21 −0.78 0.57 1], 27° from pointing at a bonded neighbour", "r²SCAN": 23.7}, {"member": "random direction 3, along [0.1 −0.05 −0.05 1], 38° from pointing at a bonded neighbour", "r²SCAN": 19.7}, {"member": "random direction 4, along [−0.03 −0.1 0.13 1], 60° from pointing at a bonded neighbour", "r²SCAN": 53.8}, {"member": "random direction 5, along [−0.28 −0.4 0.68 1], 27° from pointing at a bonded neighbour", "r²SCAN": 26.0}, {"member": "random direction 6, along [−0.17 0.03 0.14 1], 56° from pointing at a bonded neighbour", "r²SCAN": 19.7}]}, {"quantity": "the energy stored in the relaxed damage that the weakest damaging kick leaves, in eV", "methods_and_checks": ["Single points in VASP, without spin, on the damage that r²SCAN's molecular dynamics left, relaxed in r²SCAN. The members' damage may be of different kinds. These energies haven't been checked against measurements."], "members": [{"member": "about 3° off [0 0 0 1], 34° from pointing at a bonded neighbour", "note": "At 20.6 eV an atom ends 0.79 bonds from its own site, close to where that site would count as empty or not, so the threshold for a vacancy may rest on our choice of that limit. At 24.8 eV an atom ends 0.79 bonds from its own site, close to where that site would count as empty or not, so the threshold for a vacancy may rest on our choice of that limit.", "r²SCAN": 6.7, "PBEsol": 6.11, "RPBE": 6.21, "HSE06": 6.56}, {"member": "about 3° off [1 1 −2 0], 60° from pointing at a bonded neighbour", "r²SCAN": 10.14, "PBEsol": 9.28, "RPBE": 9.51, "HSE06": 10.1}, {"member": "about 3° off [1 0 −1 0], 74° from pointing at a bonded neighbour", "r²SCAN": 10.32, "PBEsol": 9.47, "RPBE": 9.55, "HSE06": 10.36}, {"member": "about 3° off [−1 0 1 0], 55° from pointing at a bonded neighbour", "r²SCAN": 10.36, "PBEsol": 9.53, "RPBE": 9.62, "HSE06": 10.4}, {"member": "about 3° off the line of one of its bonds, towards that neighbour, 3° from pointing at a bonded neighbour", "r²SCAN": 10.19, "PBEsol": 9.32, "RPBE": 9.46, "HSE06": 10.11}, {"member": "about 3° off the line of one of its bonds, away from that neighbour, 54° from pointing at a bonded neighbour", "r²SCAN": 10.34, "PBEsol": 9.52, "RPBE": 9.6, "HSE06": 10.39}, {"member": "random direction 1, along [−0.5 1 −0.5 −0.02], 62° from pointing at a bonded neighbour", "r²SCAN": 10.05, "PBEsol": 9.16, "RPBE": 9.44, "HSE06": 9.95}, {"member": "random direction 2, along [0.21 −0.78 0.57 1], 27° from pointing at a bonded neighbour", "r²SCAN": 9.93, "PBEsol": 9.04, "RPBE": 9.17, "HSE06": 9.84}, {"member": "random direction 3, along [0.1 −0.05 −0.05 1], 38° from pointing at a bonded neighbour", "r²SCAN": 10.96, "PBEsol": 10.22, "RPBE": 10.5, "HSE06": 10.9}, {"member": "random direction 4, along [−0.03 −0.1 0.13 1], 60° from pointing at a bonded neighbour", "r²SCAN": 10.77, "PBEsol": 9.85, "RPBE": 9.97, "HSE06": 10.79}, {"member": "random direction 5, along [−0.28 −0.4 0.68 1], 27° from pointing at a bonded neighbour", "r²SCAN": 10.11, "PBEsol": 9.18, "RPBE": 9.45, "HSE06": 9.99}, {"member": "random direction 6, along [−0.17 0.03 0.14 1], 56° from pointing at a bonded neighbour", "r²SCAN": 9.97, "PBEsol": 9.12, "RPBE": 9.27, "HSE06": 9.9}], "agreement": {"margin": 0.2, "all methods": {"on_each_member's_sign": {"agree": 12, "disagree": 0}, "on_each_pair's_order": {"agree": 37, "disagree": 0, "too_close_to_tell": 29}}, "PBEsol against r²SCAN": {"on_each_member's_sign": {"agree": 12, "disagree": 0}, "on_each_pair's_order": {"agree": 44, "disagree": 0, "too_close_to_tell": 22}, "mean_difference": -0.837, "mean_absolute_difference_as_percent_of_the_mean_size": 8.4, "mean_absolute_difference_in_changes_between_members_as_percent_of_their_mean_size": 10.5}, "RPBE against r²SCAN": {"on_each_member's_sign": {"agree": 12, "disagree": 0}, "on_each_pair's_order": {"agree": 37, "disagree": 0, "too_close_to_tell": 29}, "mean_difference": -0.674, "mean_absolute_difference_as_percent_of_the_mean_size": 6.8, "mean_absolute_difference_in_changes_between_members_as_percent_of_their_mean_size": 13.7}, "HSE06 against r²SCAN": {"on_each_member's_sign": {"agree": 12, "disagree": 0}, "on_each_pair's_order": {"agree": 45, "disagree": 0, "too_close_to_tell": 21}, "mean_difference": -0.0458, "mean_absolute_difference_as_percent_of_the_mean_size": 0.7, "mean_absolute_difference_in_changes_between_members_as_percent_of_their_mean_size": 8.8}}}]}